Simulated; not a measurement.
{"formula": "Sc2NiIr", "space_group": "P4/mmm", "property": "plasma frequency and Fermi velocity", "method": {"name": "r²SCAN", "program": "The DFT code and BoltzTraP2 26.3.1", "known_error": "In our tests on 28 metals, its plasma frequencies missed the measured ones by 13% in the median and were mostly too high, most of all in the magnets Fe and FeSn, at 1.7 and 2.6 times the measured."}, "notes": ["BoltzTraP2 interpolated the bands from 720 irreducible k-points. The sums over the Fermi surface are at 300 K, without spin–orbit coupling. The plasma frequency is Drude's, unscreened. All electrons are taken to have one mean free path λ, which isn't calculated. Correlations that make electrons heavier are left out."], "structure": {"cell": {"a": 4.525, "c": 3.161}, "sites": [["Sc", "2e", 0, 0.5, 0.5], ["Ni", "1a", 0, 0, 0], ["Ir", "1c", 0.5, 0.5, 0]], "relaxed_in": "r²SCAN", "starting_structure": "a calculated one from the Open Quantum Materials Database"}, "values": {"plasma_frequency_eV": 5.59, "rms_fermi_velocity_1e5_m_per_s": 6.48, "resistivity_times_mean_free_path_1e-16_ohm_m2": 10.4, "lowest_plasma_frequency_eV": 4.72, "highest_plasma_frequency_eV": 5.97, "resistivity_times_mean_free_path_along_best_axis_1e-16_ohm_m2": 9.16, "resistivity_times_mean_free_path_along_worst_axis_1e-16_ohm_m2": 14.4}, "ground_state": {"method": "r²SCAN", "program": "dft", "energy_above_hull_meV_per_atom": 16, "magnetic_order": "none"}, "notes_on_the_results": {"notes": ["The plasma frequency is 5.97 eV in the ab plane and 4.72 along c, with a root mean square of 5.59. On their own k-mesh, these sums have 0.46 states per eV and atom at the Fermi level.", "The resistivity times λ is 9.16 × 10⁻¹⁶ Ω m² in the ab plane and 14.4 along c, with a harmonic mean of 10.4.", "The remaining notes are on the crystal's structure and ground state.", "The crystal lies 16 meV per atom above another structure of this formula, one from the Materials Project in space group Fm-3m."]}, "run_times": {"this_property": ["r²SCAN single point with band energies, 5 runs (4 atoms, 648 k-points): from 10 s (bands at 125 k-points) to 17 s (bands at 720 k-points) on 4 vCPUs (AMD EPYC), summing to 63 s.", "BoltzTraP2, band interpolation and Boltzmann transport, 3 runs (4 atoms, 5 bands): from 9 s (125 irreducible k-points) to 10 s (720 irreducible k-points) on 4 vCPUs (Intel Xeon), summing to 28 s.", "Together these used 6.1 vCPU-minutes."]}}